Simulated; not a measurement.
{"formula": "AgSn2GeTe4", "space_group": "P2/m", "property": "Mössbauer parameters", "of": {"nucleus": "119Sn"}, "method": {"name": "r²SCAN+rVV10", "program": "dft", "known_error": "In our tests its isomer shifts missed 27 measured ones by 0.12 mm/s on average, and its splittings were typically a quarter off, and too large for tin(II)."}, "notes": ["The parameters are for atoms at rest. Velocities are for the γ ray of 23.87 keV. The splitting has the sign of eQVzz, for the excited level's tabulated quadrupole moment Q of −132 mb (Stone, IAEA, INDC(NDS)-0833, 2021). A site's number counts its element's sites in the structure's order.", "The isomer shift is against CaSnO₃ or SnO₂, from the density at the nucleus by a straight line that is fitted to the measured shifts of 27 sites. How well it ranks similar crystals hasn't been tested.", "Spin–orbit coupling is left out, which can move the gradients at and beside Sn and Te. In our tests it moved some heavy elements' by next to nothing, and Bi's in Bi₂Se₃ by over half.", "Where the asymmetry is near 1, the signs and Vzz's axis say little."], "values": {"sites": {"Sn1": {"isomer_shift_mm_per_s": 3.26, "quadrupole_splitting_mm_per_s": 0.07, "Vzz_1e21_V_per_m2": -0.76, "asymmetry": 0.55, "Vzz_axis": "towards a neighbouring Te"}, "Sn2": {"isomer_shift_mm_per_s": 2.94, "quadrupole_splitting_mm_per_s": 0.07, "Vzz_1e21_V_per_m2": -0.79, "asymmetry": 0.86, "Vzz_axis": "along b"}}, "mean_isomer_shift_mm_per_s": 3.1}, "structure": {"cell": {"a": 7.43, "b": 4.283, "c": 7.46, "beta": 109.65}, "sites": [["Ag", "1a", 0, 0, 0], ["Sn", "1e", 0.5, 0.5, 0], ["Sn", "1g", 0.5, 0, 0.5], ["Ge", "1f", 0, 0.5, 0.5], ["Te", "2m", 0.2355, 0, 0.743], ["Te", "2n", 0.2355, 0.5, 0.2462]], "relaxed_in": "r²SCAN+rVV10", "starting_structure": "a calculated one from the Alexandria database"}, "ground_state": {"method": "r²SCAN+rVV10", "program": "dft", "energy_above_hull_meV_per_atom": 20, "magnetic_order": "none"}, "notes_on_the_results": {"notes": ["At Sn1, a coarser mesh of k-points changes the quadrupole splitting by 0.01 mm/s.", "At Sn2, a coarser mesh of k-points changes the quadrupole splitting by 0.01 mm/s.", "By Löwdin's projections, Sn1's valence shell holds 1.81 s and 2.05 p electrons, of which the p orbital along the axis of Vzz holds 0.69 electrons, and the two across it 0.68 each on average; Sn2's valence shell holds 1.75 s and 2.08 p electrons, of which the p orbital along the axis of Vzz holds 0.70 electrons, and the two across it 0.69 each on average. These counts move charge from anions to cations, so they compare only between sites with like neighbours, and to about 0.03 electron. In our tests an imbalance of under 0.2 electron followed the gradient poorly. In a few test crystals an s electron was worth about +3.6 mm/s of shift, and a p electron −0.4."]}, "run_times": {"this_property": ["r²SCAN+rVV10 single point with electric field gradients, 2 runs (8 atoms): 28 s (864 k-points) and 40 s (1,760 k-points) on 16 vCPUs (AMD EPYC).", "r²SCAN+rVV10 single point (8 atoms, 384 k-points): 19 s on 16 vCPUs (AMD EPYC).", "Together these used 23 vCPU-minutes."]}}